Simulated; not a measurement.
{"formula": "Ag3NbS4", "space_group": "P-43m", "property": "infrared spectrum", "method": {"name": "r²SCAN+rVV10, from the harmonic vibrations at Γ and the Born charges, with the response to a field in r²SCAN", "program": "dft", "known_error": "In our tests of r²SCAN on 200 measured infrared and Raman lines of 41 crystals, half of the frequencies were within 1.6% and nine in ten within 7%, soft ones worst, but no intensity was compared with a measurement."}, "notes": ["By symmetry, the optical modes are A1 + E, seen in Raman spectra alone; 4T2, seen in both Raman and infrared spectra; and 2T1, seen in neither.", "Only a few kinds of bond are examined in naming a mode's motion, so it may also stretch others.", "The lines are at their harmonic, transverse frequencies. Stability away from Γ wasn't calculated. Intensities are areas, averaged over directions and for a mole of the formula as it's written. A relative one has the largest as 100, and is null where symmetry forbids the line. Only the main shares of the kinetic energy are given.", "The remaining notes are on the crystal's structure and ground state.", "r²SCAN+rVV10 puts Cu's and Ag's filled d levels too high, so such a compound's gap is typically 0.6 to 1.1 eV too narrow, and can close."], "values": {"infrared_active_lines": 4, "strongest_line_cm-1": 386, "its_intensity_km_per_mol": 553, "total_intensity_km_per_mol": 588, "highest_polar_longitudinal_frequency_cm-1": 397, "lines": [{"frequency_cm-1": 40, "symmetry": "T1", "relative_intensity": null, "raman_active": false, "kinetic_energy": "Ag 90%"}, {"frequency_cm-1": 100, "symmetry": "T2", "relative_intensity": 0, "raman_active": true, "kinetic_energy": "Ag 86%"}, {"frequency_cm-1": 141, "symmetry": "T2", "relative_intensity": 2, "raman_active": true, "kinetic_energy": "Ag 45%, Nb 33%, S 22%"}, {"frequency_cm-1": 226, "symmetry": "T1", "relative_intensity": null, "raman_active": false, "kinetic_energy": "S 90%"}, {"frequency_cm-1": 262, "symmetry": "T2", "relative_intensity": 4, "raman_active": true, "kinetic_energy": "S 87%"}, {"frequency_cm-1": 274, "symmetry": "E", "relative_intensity": null, "raman_active": true, "kinetic_energy": "S 100%"}, {"frequency_cm-1": 383, "symmetry": "A1", "relative_intensity": null, "raman_active": true, "kinetic_energy": "S 100%", "motion": "stretches Nb–S"}, {"frequency_cm-1": 386, "symmetry": "T2", "relative_intensity": 100, "raman_active": true, "kinetic_energy": "S 65%, Nb 34%", "motion": "stretches Nb–S"}]}, "structure": {"cell": {"a": 5.988}, "sites": [["Ag", "3c", 0, 0.5, 0.5], ["Nb", "1b", 0.5, 0.5, 0.5], ["S", "4e", 0.2741, 0.2741, 0.2741]], "relaxed_in": "r²SCAN+rVV10", "starting_structure": "a calculated one, made by putting other elements into a structure from the Materials Project or the Crystallography Open Database and relaxing it with the learned potential PET-OMat"}, "ground_state": {"method": "r²SCAN+rVV10", "program": "dft", "energy_above_hull_meV_per_atom": 41, "magnetic_order": "none"}, "notes_on_the_results": {"notes": ["The Born charges, as means over directions and each element's atoms, are 0.40 for Ag, 2.22 for Nb and −0.86 for S. A line's dipole needn't follow from the mean Born charges, since their principal values run from −1.76 to −0.40 for S. A flat surface's strongest phonon polariton, at which the permittivity is −1, lies at 395 cm⁻¹."]}, "run_times": {"this_property": ["r²SCAN+rVV10 finite-difference Γ-point phonons with their ground state (8 atoms, 5×5×5 k-mesh): 62 s on 16 vCPUs (Intel Xeon).", "r²SCAN DFPT permittivity and Born charges with their ground state (8 atoms, 5×5×5 k-mesh, further k-points of its own for the field's response): 23 s on 4 vCPUs (AMD EPYC).", "Together these used 18 vCPU-minutes."]}}